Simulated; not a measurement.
{"formula": "WOCl4", "space_group": "I4", "property": "large polarons", "method": {"name": "r²SCAN+rVV10, by Fröhlich's model and Feynman's solution of it, from the band masses, the Born charges and the vibrations at Γ, with the response to a field in r²SCAN", "program": "dft", "known_error": "In our tests on six simple semiconductors and halides, the electrons' coupling lay within 20% of the value that follows from measurements in five (listed by Devreese, arXiv:cond-mat/0004497) and was half of it in CuCl (whose measured phonon we took from memory), and holes, edges of d or f bands and compounds of Pb, Bi or Po weren't tested."}, "notes": ["Spin–orbit coupling is left out. Where an edge is made of the levels of W, other than s levels, it can change that carrier's mass severalfold, and the other values change with the mass.", "Masses are in electron masses, at the polar phonons' energy from each band edge, and α is the Fröhlich coupling. The model leaves out short-range forces, which can trap a carrier whatever its α.", "Here k is in the reciprocal vectors of the cell that is given.", "The remaining notes are on the crystal's structure and ground state.", "The gap of a halide in r²SCAN+rVV10 is typically 25 to 35% too narrow, by our tests."], "caution": "The crystal's structure or ground state is in some doubt; see the notes after the results.", "structure": {"cell": {"a": 8.429, "c": 3.901}, "sites": [["W", "2a", 0, 0, 0], ["O", "2a", 0, 0, 0.4438], ["Cl", "8c", 0.0705, 0.7396, 0.9256]], "relaxed_in": "r²SCAN+rVV10", "starting_structure": "a measured one from the Crystallography Open Database"}, "values": {"electron_frohlich_coupling": 2.11, "electron_polaron_binding_meV": 106, "electron_polaron_mass_m_e": 4.2, "hole_frohlich_coupling": 4.05, "hole_polaron_binding_meV": null, "hole_polaron_mass_m_e": null, "mean_longitudinal_polar_phonon_meV": 47}, "ground_state": {"method": "r²SCAN+rVV10", "program": "dft", "energy_above_hull_meV_per_atom": 0, "magnetic_order": "none"}, "notes_on_the_results": {"notes": ["ε∞ is 4.14 and ε₀ is 6.00, and 1/ε∞ − 1/ε₀, as a mean over directions, is 0.0746. The longitudinal polar modes that screen most lie between 19 and 110 meV. One mean stands for them only roughly.", "Electrons, at Γ: the conductivity mass is 2.6, and α uses ⟨√m⟩² = 2.6. Summed over the polar modes, α is 2.11, and with a mean phonon of 49 meV the length √(ħ/2mω) is 5.5 Å. The polaron is bound by 106 meV, and its mass is 4.2. With the band's anisotropy, the coupling adds to the polaron's mass, to first order, as α = 2.46 would in a round band. By direction and band, the masses run from about 1.6 to 8.0 or more, so one mass stands for them only roughly. So heavy a carrier, with so short a length, may really be a small polaron, which this model doesn't describe.", "Holes, at a point near k = (0.02, 0.71, 0): the conductivity mass is 9.6, and α uses ⟨√m⟩² = 9.4. Summed over the polar modes, α is 4.05, and with a mean phonon of 48 meV the length √(ħ/2mω) is 2.9 Å. The polaron is bound by 207 meV, and its mass is 29. With the band's anisotropy, the coupling adds to the polaron's mass, to first order, as α = 4.63 would in a round band. By direction and band, the masses run from about 4.6 to 21 or more, so one mass stands for them only roughly. The polaron's binding and mass count as no value, and α is rough, since the length is too short for a model that treats the crystal as a continuum. Many carriers would lie further from the edge than the band was followed, so the conductivity mass and the polaron's mass are rough.", "Each band within 0.12 eV of an edge is calculated out to 0.4 Å⁻¹ from it, and interpolated smoothly between the calculated directions. The conductivity mass is from the carriers' mean squared speed in those bands, by Boltzmann's weights. Their kT is set to two fifths of the phonons' energy, so that a parabolic band's current would be carried at that energy.", "For the coupling and the range of masses, a band is taken as a parabola in each direction, which understates α and the polaron's mass where it flattens further out. Where it doesn't reach the phonons' energy, the parabola is fitted where it comes nearest to that, and is rough. In the coupling, a split-off band counts by its Boltzmann factor at 300 K, or is left out if it's over 0.04 eV away and flat in some direction. A polaron's mass is the conductivity mass times the factor that Feynman's whole solution gives for the ellipsoid that best fits its band.", "The remaining notes are on the crystal's structure and ground state.", "Learned potentials relaxed some other structures of this formula and put them higher, and DFT didn't calculate them, so one may still be lower."]}, "run_times": {"this_property": ["r²SCAN+rVV10 finite-difference Γ-point phonons with their ground state (6 atoms, 160 k-points): 23 s on 16 vCPUs (AMD EPYC).", "r²SCAN DFPT permittivity and Born charges with their ground state (6 atoms, 160 k-points, further k-points of its own for the field's response): 6 s on 16 vCPUs (AMD EPYC).", "r²SCAN+rVV10 single point with band energies (6 atoms, 81 k-points, bands at 49 k-points): 10 s on 4 vCPUs (AMD EPYC).", "r²SCAN+rVV10 single point with band energies (6 atoms, 81 k-points, bands at 197 k-points): 5 s on 16 vCPUs (AMD EPYC).", "Together these used 9.7 vCPU-minutes."]}}